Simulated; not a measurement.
{"formula": "Mg2TeSe", "space_group": "P3m1", "property": "point defect", "of": {"defect": "Al on Mg's site", "site": ["Mg", "1b", "1/3", "2/3", 0.4598]}, "method": {"name": "r²SCAN+rVV10 supercell at one k-point, searched from several starting structures in PBEsol, corrected for its size, and set against HSE06's band edges", "program": "VASP 6.6.1, with our DFT code for the band edges and the permittivity, and pydefect 0.10.1 for the correction"}, "notes": ["Charges from +1 to −1 were calculated, in a supercell of 48 atoms whose images lie 11.3 Å apart. There, at one mean-value k-point, away from Γ, VASP relaxed 14 defect structures with PBEsol, and then, with r²SCAN+rVV10, the best at each charge that the defect held. A relaxation stops, often at its first step in the second functional, once it is predicted to gain under 4 meV more in the first or 8 meV in the second, and that gain is counted. One that runs out of steps may have up to 50 meV left. The size correction (after Kumagai and Oba) uses a static permittivity of 7.0 to 7.5 by axis. Of two sites it is on the one that is lowest at a charge of +1, by 0.54 eV in PBEsol. Its other charges were started only there, and on another site its levels may differ.", "The remaining notes are on the crystal's structure and ground state.", "The gap in r²SCAN+rVV10 is typically 20 to 30% too narrow, by our tests.", "With spin–orbit coupling a gap in r²SCAN+rVV10 is usually too narrow, so it needn't be nearer the real one than the gap without."], "caution": "Some of these results are doubtful; see the notes after them.", "structure": {"cell": {"a": 4.38, "c": 7.116}, "sites": [["Mg", "1a", 0, 0, 0], ["Mg", "1b", "1/3", "2/3", 0.4598], ["Te", "1a", 0, 0, 0.6073], ["Se", "1b", "1/3", "2/3", 0.0989]], "relaxed_in": "r²SCAN+rVV10", "starting_structure": "a calculated one from the Alexandria database"}, "values": {"host_band_gap_eV": 2.67, "stable_charges": [1, 0], "transition_levels": [{"charges": "+1/0", "above_valence_band_eV": 2.6, "below_conduction_band_eV": 0.06, "kind": "shallow donor"}], "formation_energy_with_fermi_level_at_valence_band_top_eV": {"+1": -1.56, "0": 1.04, "-1": 4.0}, "formation_energy_with_fermi_level_in_mid_gap_eV": -0.23, "growth_for_these_energies": {"favours_the_defect": "most", "chemical_potentials_from_elements_at_0_K_eV": {"Al": 0.0, "Mg": -1.14}, "in_equilibrium_with": ["the phases into which the crystal would decompose, in its place", "elemental Al", "solid MgTe from the Materials Project", "solid MgAl₂Te₄ (structure by analogy)"]}}, "ground_state": {"method": "r²SCAN+rVV10", "program": "our DFT code", "energy_above_hull_meV_per_atom": 35, "magnetic_order": "none"}, "notes_on_the_results": {"notes": ["Aligned by the mean electrostatic potential, HSE06's valence-band top lies 0.28 eV below r²SCAN+rVV10's, and its conduction-band bottom 0.02 eV above r²SCAN+rVV10's, whose gap is 2.36 eV with the supercell's settings. These values leave out spin–orbit coupling, which narrows the ground state's gap by 0.26 eV. Unless it is said below, a deep level stays put while those edges move, so its depth changes by that edge's shift.", "The level (+1/0) is shallow: no deeper state of its electron was found by a search that began in PBEsol, and a hydrogen-like model with a calculated band mass of 0.23 free-electron masses binds it by roughly 0.061 eV. No negative state was found to be stable in the gap (though the crossing (+1/−1) lies only 0.12 eV inside the conduction band).", "At a charge of +1, it has 1 Se at 2.44 Å and 3 Te at 2.62 Å, where Mg had 1 Se at 2.57 Å and 3 Te at 2.74 Å.", "At a charge of −1 it or the atoms near it can rearrange, but the best such structure that was found misses being stable by 0.30 eV where it comes nearest: it has 1 Se at 2.55 Å, 2 Te at 2.77 Å and 2 Mg at 2.95 to 2.99 Å, where Mg had 1 Se at 2.57 Å and 3 Te at 2.74 Å (of which 1 Te is now 4.14 Å away), and lies 1.7 Å off the site.", "These energies put the crystal 35 meV per atom above its competing phases of other formulas, so it is taken as level with them, which narrows the chemical potentials' range or fixes them.", "With the Fermi level less than 1.56 eV above the valence-band top its energy is below zero, so it would form until it had pushed the Fermi level back.", "Only the nearest neighbours are listed, so longer bonds may be left out. HSE06 often makes so wide a gap too narrow, by a few tenths of an eV or, in the widest, by over 2 eV, so levels may lie further from one edge or both than is given, and one just inside the true gap may be missed. The edges' error also passes into the formation energies of charged states, and of those with a shallow or localised carrier.", "The remaining notes are on the crystal's structure and ground state.", "Another structure of this formula, one from Alexandria in space group I-42d, lies 12 meV per atom below the crystal."], "on_the_method": {"known_error": "Twenty donors' levels were 0.15 eV from measured ones on average, but the seven deeper than 0.1 eV were 0.4 off and the worst 1.4; formation energies were 0.5 eV off for Schottky and Frenkel pairs, nearly all in halides, and a like calculation of neutral oxygen vacancies was 0.8 eV off."}}, "run_times": {"this_property": ["Our DFT code, r²SCAN single point, 2 runs (4 atoms): 6 s (108 k-points) and 11 s (450 k-points) on 4 vCPUs (AMD EPYC).", "Our DFT code, r²SCAN single point with band energies, 2 runs (4 atoms, 108 k-points): 6 s (bands at 7 k-points) and 11 s (bands at 68 k-points) on 4 vCPUs (AMD EPYC).", "Our DFT code, HSE06 single point (4 atoms, 108 k-points): 12 s on 16 vCPUs (AMD EPYC).", "Our DFT code, r²SCAN single point with band energies (4 atoms, 196 k-points, bands at 4 k-points): 8 s on 4 vCPUs (Intel Xeon).", "Our DFT code, r²SCAN DFPT Γ-point phonons, permittivity and Born charges with their ground state (4 atoms, 144 k-points, further k-points of its own for the field's response): 42 s on 4 vCPUs (AMD EPYC).", "pydefect, finite-size charge corrections, 16 runs: 2 to 3 s each on 4 vCPUs (Intel Xeon), summing to 37 s.", "Its runs, timed or not, include those on the perfect crystal, and any on an element, but not those behind its hull of competing phases."]}}